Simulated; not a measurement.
{"formula": "Mg2TiGa", "space_group": "P4/mmm", "property": "electric field gradients and quadrupole couplings", "method": {"name": "r²SCAN", "program": "dft", "known_error": "In our tests on 74 crystals, none a known magnet or with a U, 83 quadrupole couplings lay typically 10% from the measured ones, but small ones can be far off, and in four salts with nearly degenerate d orbitals Fe's Mössbauer splittings were mostly 1.6 to 3 times too large."}, "notes": ["The gradients are for atoms at rest. Vzz is the tensor's principal value of largest size. A coupling is the size of eQVzz/h, for the isotope's tabulated quadrupole moment Q (Stone, IAEA, INDC(NDS)-0833, 2021).", "The gradients are those of the magnetic state, whose order, uneven filling of the orbitals or slight distortion can give a site a gradient or an asymmetry that the structure's symmetry forbids. Where it makes a site's atoms differ, the largest is given. An NQR line leaves out the hyperfine field of that order, which would split it.", "The remaining notes are on the crystal's structure and ground state.", "r²SCAN can give a metal moments that are too large, or that the real one lacks, and can choose the wrong order."], "caution": "Some of these results are doubtful; see the notes after them.", "structure": {"cell": {"a": 4.105, "c": 4.27}, "sites": [["Mg", "2e", 0, 0.5, 0.5], ["Ti", "1a", 0, 0, 0], ["Ga", "1c", 0.5, 0.5, 0]], "relaxed_in": "r²SCAN", "starting_structure": "a calculated one from the Alexandria database"}, "values": {"sites": {"Mg": {"Vzz_1e21_V_per_m2": 1.27, "asymmetry": 0.85, "isotope": "25Mg", "quadrupole_coupling_size_MHz": 6.11, "highest_NQR_line_MHz": 1.66}, "Ti": {"Vzz_1e21_V_per_m2": -1.17, "asymmetry": 0.0, "isotope": "49Ti", "quadrupole_coupling_size_MHz": 7.01, "highest_NQR_line_MHz": 1.5}, "Ga": {"Vzz_1e21_V_per_m2": 6.68, "asymmetry": 0.0, "Vzz_axis": "along c", "isotope": "69Ga", "quadrupole_coupling_size_MHz": 27.6, "highest_NQR_line_MHz": 13.8}}}, "ground_state": {"method": "r²SCAN", "program": "dft", "energy_above_hull_meV_per_atom": 85, "magnetic_order": "antiferromagnetic"}, "notes_on_the_results": {"notes": ["By Löwdin's projections, Ga's p orbital along the axis of Vzz holds 1.08 electrons, and the two across it 1.14 each on average. These counts move charge from anions to cations, so they compare only between sites with like neighbours, and to about 0.03 electron. In our tests an imbalance of under 0.2 electron followed the gradient poorly.", "At Mg and Ti, a coarser mesh of k-points may change the gradient by up to a quarter, or by 0.04 × 10²¹ V/m² where it is small.", "Where the asymmetry is near 1, Vzz's sign and axis say little."]}, "run_times": {"this_property": ["r²SCAN single point with electric field gradients, 2 runs (8 atoms, spin-polarised): 16 s (1,210 k-points) and 26 s (2,700 k-points) on 16 vCPUs (AMD EPYC).", "r²SCAN single point (8 atoms, 576 k-points, spin-polarised): 32 s on 4 vCPUs (AMD EPYC).", "Together these used 13 vCPU-minutes."]}}